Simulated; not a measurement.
{"formula": "BaIrP", "space_group": "P2_13", "property": "phonon-limited electrical resistivity", "method": {"name": "Harmonic phonons and their coupling to the electrons by linear response in r²SCAN, without spin–orbit coupling, and then the Boltzmann equation, whose result our own script scales to the converged plasma energy", "program": "dft", "known_error": "In our tests it gave 0.35 to 1.6 times the measured resistivities of 37 compounds, and typically 0.85 times."}, "notes": ["The mesh of phonons stands for a supercell 11 Å wide. The electrons' smearing of 0.4 eV, with which the phonons were calculated, can hide a weak charge-density wave. For the sums over the Fermi surface, the phonons and their coupling were interpolated onto a much denser mesh.", "The wire is a square one along an edge of the cubic cell, whose walls scatter every electron diffusely. Wires in other directions may differ: in our two tests on cubic metals, they gave up to 7% more in NiAl, and about twice as much in ReO₃.", "Spin–orbit coupling is left out, which may matter with Ir.", "In our tests on 20 superconductors, λ in r²SCAN was typically 1.5 times the value inferred from experiment.", "The remaining notes are on the crystal's structure and ground state.", "A real form can lie above another if it is made at high pressure or temperature. DFT can also misrank two forms, as r²SCAN puts rutile above anatase, and hcp Co above bcc."], "caution": "Some of these results are doubtful; see the notes after them.", "structure": {"cell": {"a": 6.501}, "sites": [["Ba", "4a", 0.1203, 0.1203, 0.1203], ["Ir", "4a", 0.8475, 0.8475, 0.8475], ["P", "4a", 0.4029, 0.4029, 0.4029]], "relaxed_in": "r²SCAN", "starting_structure": "a calculated one from the Materials Project"}, "values": {"resistivity_300K_microohm_cm": 58, "resistivity_rise_300K_percent_per_K": 0.38, "resistivity_77K_microohm_cm": 8.1, "resistivity_of_8nm_wire_along_best_of_three_axes_300K_microohm_cm": 95, "current_weighted_mean_free_path_300K_nm": 7.1, "drude_lifetime_300K_fs": 15, "electronic_thermal_conductivity_by_wiedemann_franz_300K_W_per_m_K": 13, "plasma_energy_eV": 2.4, "root_mean_square_fermi_speed_1e6_m_per_s": 0.42, "states_of_both_spins_at_fermi_level_per_eV_per_atom": 0.28, "electron_phonon_coupling_lambda": 0.3, "transport_electron_phonon_coupling": 0.29, "phonon_energy_below_which_half_of_the_transport_coupling_lies_meV": 16, "phonon_energy_below_which_half_of_the_resistivity_at_77K_lies_meV": 11}, "ground_state": {"method": "r²SCAN", "program": "dft", "energy_above_hull_meV_per_atom": 19, "magnetic_order": "none"}, "notes_on_the_results": {"notes": ["In μΩ cm, the resistivity is 1207 times the transport coupling, λ_tr, over the square of the plasma energy in eV, times 0.93 for how fully 300 K excites the phonons, and times 1.00 for the rest: the current favours the states that scatter least, and the bands change within kT of the Fermi level. The rise with temperature and the value at 77 K are by Ziman's formula, which at 77 K lay 10 to 80% above the full Boltzmann equation in our tests.", "The mean free path isn't scaled to the converged plasma energy, and its convergence with the mesh for the Fermi surface wasn't checked. With an eighth of the points on the mesh for the Fermi surface, the resistivity comes out within 1%, and the wire's differs by under 1%. The full mesh's density of states is within 3% of the converged one. The phonons' own mesh wasn't refined. At q = (0.5, 0, 0) and q = (0.5, 0.5, 0.5) in the reciprocal axes of the cell that is given, where a distortion would double the primitive cell, the phonons are merely interpolated, so an instability there could be missed.", "The remaining notes are on the crystal's structure and ground state.", "The crystal lies 19 meV per atom above another structure of this formula, one built by analogy with a form of BaPdP, in space group Cmce."]}, "run_times": {"this_property": ["r²SCAN single point, 2 runs (12 atoms): 5 s (32 k-points) and 45 s (432 k-points) on 4 vCPUs.", "r²SCAN relaxation (12 atoms, 128 k-points, 2 steps): 14 s on 4 vCPUs (AMD EPYC).", "r²SCAN DFPT electron–phonon coupling with its ground state, Boltzmann resistivity and Eliashberg equations (12 atoms, 108 k-points, 4-point q-mesh, 2,048-point fine k- and q-mesh): 39 min on 16 vCPUs (AMD EPYC).", "Together these used 11 vCPU-hours."]}}